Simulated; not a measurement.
{"formula": "AgZnAsS3", "space_group": "Cc", "property": "relaxed structure and formation energy", "method": {"name": "r²SCAN", "program": "dft", "known_error": "On compounds other than oxides and halides in our tests, it missed measured formation enthalpies by 0.06 eV per atom and volumes by 1.6% on average. Its competing phases and elements may have used any of our builds. Put on one zero, their energies agreed within 0.13 meV per atom in nine of ten, but about one magnetic run in fifty ended in another state."}, "notes": ["A learned potential took the relaxation's first steps, and DFT finished it. No distortion of lower symmetry was looked for, except any that an order of spins or orbitals brings, so the crystal may be unstable against one.", "The hull is built from a list of measured and predicted phases of these elements, in the same method. Most of those were relaxed by a learned potential and then loosely by DFT, which in a few left the potential's cell as it was.", "In our tests the cohesive energies of 22 transition metals missed by 0.4 eV per atom on average, and a compound carries its elements' errors in proportion.", "A label such as S1 counts that element's sites, in the structure's order.", "Our list of phases has no other structure of this formula, so none was compared.", "r²SCAN puts Cu's and Ag's filled d levels too high, so such a compound's gap is typically 0.6 to 1.1 eV too narrow, and can close."], "values": {"formation_energy_eV_per_atom": -0.41, "energy_above_hull_meV_per_atom": 35, "cohesive_energy_eV_per_atom": 3.09, "band_gap_eV": 2.31, "gap_is_direct": false, "least_direct_gap_eV": 2.49, "density_g_per_cm3": 4.54, "volume_Å3_per_atom": 20.98, "magnetic_order": "none", "dimensions_of_bonding": 3, "is_polar": true, "nearest_neighbours_Å": {"As–S": 2.25, "Zn–S": 2.32, "Ag–S": 2.54}, "neighbours": {"Ag": "4 S at 2.54 to 2.76 Å [AgS₄, with angles of 98 to 137°]", "Zn": "4 S (1 at 2.32, 2 at 2.36 and 1 at 2.39 Å) [ZnS₄ tetrahedron, angles 104 to 124°]", "As": "3 S (1 at 2.25, 1 at 2.28 and 1 at 2.34 Å) [AsS₃ trigonal pyramid]", "S1": "1 As at 2.28 Å, 1 Zn at 2.39 Å and 2 Ag at 2.54 and 2.59 Å", "S2": "1 As at 2.34 Å, 2 Zn at 2.36 Å and 1 Ag at 2.76 Å", "S3": "1 As at 2.25 Å, 1 Zn at 2.32 Å and 1 Ag at 2.55 Å"}, "shortest_distances_of_other_pairs_Å": {"Ag–Zn": 3.66, "Zn–Zn": 3.92, "Ag–Ag": 3.92}, "lowest_mixture_of_other_formulas": [{"formula": "AgAsS2", "space_group": "R-3", "share_of_atoms": 0.667, "formation_energy_eV_per_atom": -0.177, "structure_is_from": "the Materials Project"}, {"formula": "ZnS", "space_group": "F-43m", "share_of_atoms": 0.333, "formation_energy_eV_per_atom": -0.982, "structure_is_from": "the Materials Project"}], "energy_above_that_mixture_meV_per_atom": 35}, "structure": {"cell": {"a": 6.578, "b": 11.089, "c": 7.619, "beta": 115.04}, "sites": [["Ag", "4a", 0, 0.0425, 0], ["Zn", "4a", 0.0293, 0.2865, 0.5298], ["As", "4a", 0.4974, 0.1364, 0.5012], ["S", "4a", 0.379, 0.3708, 0.1547], ["S", "4a", 0.423, 0.2706, 0.7038], ["S", "4a", 0.4261, 0.0338, 0.1248]], "relaxed_in": "r²SCAN", "before_relaxation": {"source": "a calculated one from the Alexandria database", "space_group": "Cc", "cell": {"a": 6.647, "b": 11.211, "c": 7.655, "beta": 114.47}, "sites": [["Ag", "4a", 0, 0.0462, 0], ["Zn", "4a", 0.0232, 0.2831, 0.5224], ["As", "4a", 0.4946, 0.1329, 0.4932], ["S", "4a", 0.3742, 0.3736, 0.1495], ["S", "4a", 0.4148, 0.2687, 0.6932], ["S", "4a", 0.4206, 0.0368, 0.1188]]}}, "notes_on_the_results": {"notes": ["Through its 4 S, Ag shares corners with 2 Ag (Ag–S–Ag 100°), 5 Zn and 4 As. Through its 4 S, Zn shares corners with 5 Ag, 2 Zn (Zn–S–Zn 112°) and 4 As. Through its 3 S, As shares corners with 4 Ag and 4 Zn.", "The formation energy is relative to fcc Ag, hcp Zn, black As (not its usual form) and orthorhombic S₈.", "No moments survive from a start with parallel spins.", "The band gap is indirect, from a point near k = (0.15, 1, 0.2) to Γ. The least direct gap lies at Γ. Here k is in the reciprocal axes of the conventional cell."]}, "run_times": {"relaxation_and_ground_state": ["The learned potential PET-MAD, first guess at the structure, which DFT may not use (12 atoms): 12 s on 4 vCPUs (AMD EPYC).", "r²SCAN single point, 2 runs (12 atoms): 26 s (36 k-points, spin-polarised) and 35 s (180 k-points) on 4 vCPUs (AMD EPYC).", "r²SCAN relaxation (12 atoms, 36 k-points, 7 steps): 44 s on 4 vCPUs (AMD EPYC).", "r²SCAN single point with band energies (12 atoms, 36 k-points, bands at 99 k-points): 13 s on 16 vCPUs (AMD EPYC).", "r²SCAN single point with band energies, 2 runs (12 atoms, 36 k-points): 19 s (bands at 22 k-points) and 26 s (bands at 37 k-points) on 4 vCPUs (AMD EPYC).", "Together these used 14 vCPU-minutes."]}}